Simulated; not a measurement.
{"formula": "BiAlO3", "space_group": "R3m", "property": "surface energy and band edges", "of": {"face": "(0 0 0 1)", "terminations": ["half a plane of O, with Al at 0.94 Å beneath it as cut", "half a plane of O, with Bi at 0.57 Å beneath it as cut"]}, "method": {"name": "r²SCAN on a slab", "program": "dft"}, "notes": ["The cut leaves half of one plane on each side, and a face that ends in a whole plane can have very different values.", "The cut breaks 12.0 Al–O (1.86 to 1.98 Å) and 6.0 Bi–O (2.24 Å) bonds per nm², besides 12.0 Bi–O (2.75 Å) contacts, for the two new faces together.", "The slab's two sides differ, so its energy and stress are their means, and any pair of numbers is in the order of the terminations.", "The slab is bare and stoichiometric. A learned potential (PET-OMat) chose its cut.", "The values leave out spin–orbit coupling.", "The remaining notes are on the crystal's structure and ground state.", "A measured crystal that otherwise matches it is reported with a distortion to a lower symmetry, which the calculated one lacks.", "The measured crystal that matches it was made under high pressure, and may be only metastable at normal pressure.", "With spin–orbit coupling a gap in r²SCAN is usually too narrow, so it needn't be nearer the real one than the gap without."], "caution": "Some of these results are doubtful; see the notes after them.", "values": {"mean_surface_energy_J_per_m2": null, "ionisation_energy_eV": null, "electron_affinity_eV": null}, "structure": {"cell": {"a": 5.375, "c": 6.728}, "sites": [["Bi", "3a", 0, 0, 0], ["Al", "3a", 0, 0, 0.4416], ["O", "9b", 0.161, 0.839, 0.2483]], "relaxed_in": "r²SCAN", "starting_structure": "a calculated one from the Open Quantum Materials Database", "slab": {"atoms": 90, "thickness_A": 20.2, "surface_cell": {"a": 5.37, "b": 9.31, "gamma": 90.0}}}, "ground_state": {"method": "r²SCAN", "program": "dft", "energy_above_hull_meV_per_atom": 57, "magnetic_order": "none"}, "notes_on_the_results": {"notes": ["As cut, the slab has an electric field inside, from a polar cut or from charge that passes between its sides, and it wasn't relaxed. Another termination of this face needn't have one. Such a field tilts a slab's levels, and makes its energy depend on its thickness. So its figures are unreliable, and none is given as a value.", "The remaining notes are on the crystal's structure and ground state.", "The crystal's relaxation began in space group Cm with 5 atoms in the primitive cell, and ended within 0.03 Å of the higher symmetry of space group R3m.", "Another structure of this formula, one built by analogy with a form of BiGaO₃, in space group Pcca, lies 10 meV per atom below the crystal.", "Without spin–orbit coupling, a wide gap in r²SCAN of an oxide of Bi is typically within about 10% of the measured edge of absorption."], "on_the_method": {"known_error": "None applies, since it gives no value."}}, "run_times": {"this_property": ["The learned potential PET-OMat, first guess at the structure, which DFT may not use (5 atoms): 9 s on 4 vCPUs (AMD EPYC).", "The learned potential PET-OMat, screening and relaxations of candidate slabs, 5 runs (at most 128 atoms): from 78 s (1 face) to 7.6 min (12 faces) on 16 vCPUs (AMD EPYC), summing to 14 min.", "r²SCAN single point, 12 runs: from 18 s (30 atoms, 36 k-points, cell with vacuum) to 4.7 min (90 atoms, 66 k-points, cell with vacuum) on 16 vCPUs (AMD EPYC), summing to 19 min.", "r²SCAN single point, 8 runs: from 4 s (5 atoms, 216 k-points) to 22 s (30 atoms, 12 k-points, cell with vacuum) on 4 vCPUs (AMD EPYC), summing to 1.8 min.", "r²SCAN relaxation in a fixed cell, 2 runs (15 k-points, cell with vacuum, 8 steps): 17 s (30 atoms) and 23 s (40 atoms) on 16 vCPUs (AMD EPYC).", "r²SCAN single point with band energies (40 atoms, 24 k-points, bands at 46 k-points, cell with vacuum): 38 s on 16 vCPUs (AMD EPYC).", "r²SCAN single point with band energies, 2 runs (5 atoms, bands at 1 k-point): 4 s (108 k-points) and 5 s (147 k-points) on 4 vCPUs (AMD EPYC).", "HSE06 single point with band energies (5 atoms, 108 k-points, bands at 4 k-points): 7 s on 16 vCPUs (AMD EPYC).", "HSE06 single point (30 atoms, 12 k-points, cell with vacuum): 31 s on 16 vCPUs (AMD EPYC).", "Together these used 9.5 vCPU-hours.", "These runs were for 6 cuts of its faces together."]}}